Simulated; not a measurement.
{"formula": "Tl2CeSb2S6", "space_group": "C2/m", "property": "lattice thermal conductivity", "of": {"temperature_K": 300}, "method": {"name": "harmonic phonons by finite displacements in r²SCAN+rVV10", "program": "Our DFT code for the forces and phonopy 4.13 for the interpolation, with our own scripts for the force constants and sums", "known_error": "In our tests of r²SCAN, 11 of 136 crystals with a measured structure had an imaginary mode, and in 7 crystals whose lowest mode was at 20i to 73i cm⁻¹, VASP's lay within 9 cm⁻¹ of it."}, "notes": ["The vibrations are calculated without spin–orbit coupling, which can shift them with such heavy atoms.", "The remaining notes are on the crystal's structure and ground state.", "r²SCAN leaves the 4f electron of trivalent Ce at the Fermi level, which can make an insulator a metal. A partly filled 4f shell has several states in r²SCAN, and a calculation can end in one that is up to 0.1 eV per atom above the lowest.", "Without spin–orbit coupling, a narrow gap in r²SCAN+rVV10 of a compound of Sb, Te, Hg or Tl can be too wide as well as too narrow."], "caution": "Some of these results are doubtful; see the notes after them.", "structure": {"cell": {"a": 6.916, "b": 12.09, "c": 7.708, "beta": 107.96}, "sites": [["Tl", "4g", 0, 0.1671, 0], ["Ce", "2c", 0, 0, 0.5], ["Sb", "4h", 0, 0.3322, 0.5], ["S", "4i", 0.2622, 0, 0.2975], ["S", "8j", 0.2324, 0.167, 0.6994]], "relaxed_in": "r²SCAN+rVV10", "starting_structure": "a calculated one from the Alexandria database"}, "values": {"conductivity_W_per_m_K": null}, "ground_state": {"method": "r²SCAN+rVV10", "program": "our DFT code", "energy_above_hull_meV_per_atom": 68, "magnetic_order": "none"}, "notes_on_the_results": {"notes": ["No conductivity was calculated, since the Boltzmann equation needs every phonon to be real.", "There are imaginary modes at 6 of the 6 wavevectors that were calculated. The lowest calculated mode is 48i cm⁻¹ at Γ. It has 67% of its kinetic energy on S, 20% on Sb and 13% on Tl. S moves furthest. So the crystal would distort at 0 K, unless zero-point motion prevents it. Heat can make such a structure stable, which harmonic phonons can't show.", "The remaining notes are on the crystal's structure and ground state.", "Its Ce comes out tetravalent, with no moment, which is doubtful in a compound without N, O, F or Cl: in our tests Ce was trivalent in all 30 such compounds that had a gap and a measured structure, though most of their formulas ask for that. So the real crystal, if it exists, may have moments on Ce, and then a narrower gap or none, whatever the method's usual error."]}, "run_times": {"this_property": ["Our DFT code, r²SCAN+rVV10 single point, 90 runs: from 12 s (11 atoms, 192 k-points) to 2.0 min (22 atoms, 96 k-points) on 16 vCPUs, summing to 62 min.", "Our DFT code, r²SCAN DFPT permittivity and Born charges with their ground state (11 atoms, 135 k-points, 240-point k-mesh for the field's response in a reduced basis, 672-point k-mesh for the sum of the electric susceptibility): 4.3 min on 16 vCPUs (AMD EPYC).", "phonopy, phonon spectrum and thermal properties from given force constants (11 atoms): 4 s on 4 vCPUs (AMD EPYC).", "phonopy, phonon density of states from given force constants (11 atoms): 3 s on 4 vCPUs (AMD EPYC).", "Together these used 18 vCPU-hours."]}}